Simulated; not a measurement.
{"formula": "HfZrON2", "space_group": "I4mm", "property": "relaxed structure and formation energy", "method": {"name": "r²SCAN", "program": "dft", "known_error": "On compounds other than oxides and halides in our tests, it missed measured formation enthalpies by 0.06 eV per atom and volumes by 1.6% on average. Its competing phases and elements may have used any of our builds. Put on one zero, their energies agreed within 0.13 meV per atom in nine of ten, but about one magnetic run in fifty ended in another state."}, "notes": ["A learned potential took the relaxation's first steps, and DFT finished it. No distortion of lower symmetry was looked for, except any that an order of spins or orbitals brings, so the crystal may be unstable against one.", "The values with spin–orbit coupling rest on a further run, with no atom moved. All the others leave it out.", "The hull is built from a list of measured and predicted phases of these elements, in the same method. Most of those were relaxed by a learned potential and then loosely by DFT, which in a few left the potential's cell as it was.", "In our tests the cohesive energies of 22 transition metals missed by 0.4 eV per atom on average, and a compound carries its elements' errors in proportion.", "Our list of phases has no other structure of this formula, so none was compared.", "The gap in r²SCAN is typically 20 to 30% too narrow, by our tests."], "values": {"formation_energy_eV_per_atom": -2.387, "energy_above_hull_meV_per_atom": 50, "cohesive_energy_eV_per_atom": 7.28, "band_gap_eV": 2.17, "gap_is_direct": false, "least_direct_gap_eV": 2.51, "density_g_per_cm3": 5.94, "volume_Å3_per_atom": 17.54, "magnetic_order": "none", "formation_energy_with_spin_orbit_eV_per_atom": -2.386, "band_gap_with_spin_orbit_eV": 2.18, "least_direct_gap_with_spin_orbit_eV": 2.46, "dimensions_of_bonding": 3, "is_polar": true, "nearest_neighbours_Å": {"Hf–O": 1.94, "Zr–O": 1.96, "Hf–N": 2.14}, "neighbours": {"Hf": "1 O at 1.94 Å and 4 N at 2.14 Å [HfON₄ square pyramid]", "Zr": "1 O at 1.96 Å and 4 N at 2.16 Å [ZrON₄ square pyramid]", "O": "1 Hf at 1.94 Å and 1 Zr at 1.96 Å (Hf–O–Zr 180°)", "N": "2 Hf at 2.14 Å and 2 Zr at 2.16 Å"}, "shortest_distances_of_other_pairs_Å": {"Hf–Zr": 3.24}, "lowest_mixture_of_other_formulas": [{"formula": "Zr2ON2", "space_group": "P1", "share_of_atoms": 0.4, "formation_energy_eV_per_atom": -2.404, "structure_is_from": "the Materials Project"}, {"formula": "Hf3O3N2", "space_group": "Cmc2_1", "share_of_atoms": 0.32, "formation_energy_eV_per_atom": -2.988, "structure_is_from": "our own calculations"}, {"formula": "Hf2ZrN4", "space_group": "Cmcm", "share_of_atoms": 0.28, "formation_energy_eV_per_atom": -1.856, "structure_is_from": "Alexandria"}], "energy_above_that_mixture_meV_per_atom": 50}, "structure": {"cell": {"a": 4.001, "c": 10.955}, "sites": [["Hf", "2a", 0, 0, 0], ["Zr", "2a", 0, 0, 0.3565], ["O", "2a", 0, 0, 0.1773], ["N", "4b", 0, 0.5, 0.4302]], "relaxed_in": "r²SCAN", "before_relaxation": {"source": "a calculated one from the Open Quantum Materials Database", "space_group": "Cm", "cell": {"a": 5.629, "b": 5.642, "c": 6.009, "beta": 113.98}, "sites": [["Hf", "2a", 0, 0, 0], ["Zr", "2a", 0.3681, 0, 0.7098], ["O", "2a", 0.1704, 0, 0.3524], ["N", "4b", 0.1876, 0.2502, 0.8605]]}}, "notes_on_the_results": {"notes": ["The crystal's relaxation began in space group Cm with 5 atoms in the primitive cell, and ended within 0.03 Å of the higher symmetry of space group I4mm.", "Through its 1 O and 4 N, Hf shares edges with 4 Zr, and corners with 4 Hf (Hf–N–Hf 138°) and 1 Zr. Through its 1 O and 4 N, Zr shares edges with 4 Hf, and corners with 1 Hf and 4 Zr (Zr–N–Zr 136°).", "The formation energy is relative to hcp Hf, ω-Zr (lower in r²SCAN than its usual form), O₂ molecules and N₂ molecules.", "No moments survive from a start with parallel spins.", "The band gap is indirect, from a point near k = (0.25, 0.25, 1) to Γ. The least direct gap lies at Γ. Here k is in the reciprocal axes of the conventional cell."]}, "run_times": {"relaxation_and_ground_state": ["The learned potential PET-MAD, first guess at the structure, which DFT may not use (5 atoms): 13 s on 4 vCPUs (AMD EPYC).", "r²SCAN single point, 3 runs (5 atoms): from 7 s (75 k-points) to 14 s (96 k-points, spin-polarised) on 4 vCPUs (AMD EPYC), summing to 31 s.", "r²SCAN relaxation (5 atoms, 96 k-points, 7 steps): 17 s on 4 vCPUs (AMD EPYC).", "r²SCAN single point with band energies, 3 runs (5 atoms, 128 k-points): from 8 s (bands at 39 k-points) to 9 s (bands at 65 k-points) on 4 vCPUs (AMD EPYC), summing to 25 s.", "r²SCAN+SOC single point with band energies (5 atoms, 75 k-points, bands at 10 k-points): 13 s on 4 vCPUs (AMD EPYC).", "Together these used 6.6 vCPU-minutes."]}}